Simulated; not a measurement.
{"formula": "ZnCl2", "space_group": "P4_2/nmc", "property": "band gap", "method": {"name": "HSE06, without phonons or spin–orbit coupling, but for the values that name the coupling", "program": "dft", "known_error": "In our tests on ten ionic halides to which it gave 4 to 6 eV, HSE06 was 1.1 to 2.6 eV narrower than the measured band gap."}, "values": {"band_gap_eV": 5.4, "gap_type": "direct", "valence_top_at": "Γ", "conduction_bottom_at": "Γ", "least_direct_gap_eV": 5.4, "band_gap_with_spin_orbit_eV": 5.37}, "structure": {"origin_choice": 2, "cell": {"a": 3.661, "c": 10.553}, "sites": [["Zn", "2a", 0.75, 0.25, 0.75], ["Cl", "4d", 0.25, 0.25, 0.1222]], "relaxed_in": "r²SCAN+rVV10", "starting_structure": "a calculated one from the Materials Project"}, "ground_state": {"method": "r²SCAN+rVV10", "program": "dft", "energy_above_hull_meV_per_atom": 0, "band_gap_eV": 4.42, "magnetic_order": "none"}, "notes_on_the_results": {"notes": ["The gap with spin–orbit coupling is HSE06's, less the 0.03 eV that the coupling takes from the gap in r²SCAN on this structure."]}, "run_times": {"this_property": ["HSE06 single point with band energies (6 atoms, 36 k-points, bands at 2 k-points): 11 s on 16 vCPUs (AMD EPYC).", "r²SCAN single point, 2 runs (6 atoms): 6 s (100 k-points) and 8 s (256 k-points) on 4 vCPUs (AMD EPYC).", "r²SCAN single point with band energies, 2 runs (6 atoms, 100 k-points): 5 s (bands at 3 k-points) and 9 s (bands at 63 k-points) on 4 vCPUs (AMD EPYC).", "r²SCAN+SOC single point with band energies (6 atoms, 100 k-points, with a search for the band edges over many further k-points): 6 s on 16 vCPUs (AMD EPYC).", "Together these used 6.4 vCPU-minutes.", "Of these, the runs added for a study of the band edges with spin–orbit coupling (methods run: r²SCAN, r²SCAN+SOC) used 3.5 vCPU-minutes.", "A calculation may also rest on runs that weren't added for it."]}}